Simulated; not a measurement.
{"formula": "TaMoO5", "space_group": "C2/c", "property": "quasiparticle band gap", "method": {"name": "G₀W₀ from r²SCAN, without phonons or spin–orbit coupling, but for the values that name the coupling", "program": "VASP 6.6.1", "known_error": "We have no test on such magnets, and in our tests on 16 magnetic insulators of 3d metals, G₀W₀ from r²SCAN missed the measured gap, mostly an optical one, by 0.35 eV on average and by 1.1 at worst, and was usually too narrow."}, "notes": ["The d orbitals of Mo are filled as in the ground state, but neither r²SCAN nor G₀W₀ has a U.", "The least direct gap is taken within one spin.", "VASP gives the quasiparticle levels, in the ground state's magnetic order, and our own scripts extrapolate them in k-points and basis and interpolate them between k-points.", "Coordinates of k are in the reciprocal axes of the conventional cell.", "The remaining notes are on the crystal's structure and ground state.", "The gap in r²SCAN+U may be too narrow, but a U on Mo or W can also open a gap in a crystal that is really a metal.", "r²SCAN+U can choose the wrong magnetic order, or give one to a crystal that really has none.", "A U can give moments to a compound with one d electron that really has none, as it does the metal SrVO₃, and VO₂, whose ions really pair."], "caution": "Some of these results are doubtful; see the notes after them.", "values": {"band_gap_eV": 1.12, "gap_type": "indirect, but nearly direct", "valence_top_at": "near k = (0.04, 0.51, 0)", "conduction_bottom_at": "zone-boundary point k = (0.5, 0.5, 0)", "least_direct_gap_eV": 1.18, "least_direct_gap_at": "zone-boundary point k = (0.5, 0.5, 0)", "numerical_error_eV": 0.1, "band_gap_with_spin_orbit_eV": 1.11, "band_gap_in_r²SCAN_eV": 0.31, "distance_between_the_two_spins'_valence_tops_eV": 1.61, "distance_between_the_two_spins'_conduction_bottoms_eV": 0.32, "quasiparticle_weight_at_valence_top": 0.73, "quasiparticle_weight_at_conduction_bottom": 0.75}, "structure": {"cell": {"a": 8.416, "b": 6.228, "c": 7.149, "beta": 115.06}, "sites": [["Ta", "4e", 0, 0.4705, 0.25], ["Mo", "4a", 0, 0, 0], ["O", "4e", 0, 0.1411, 0.25], ["O", "8f", 0.0171, 0.3168, 0.9534], ["O", "8f", 0.2424, 0.0309, 0.6309]], "relaxed_in": "r²SCAN+U (U = 2.7 eV on Mo)", "starting_structure": "a calculated one from the Alexandria database"}, "ground_state": {"method": "r²SCAN+U", "program": "our DFT code", "energy_above_hull_meV_per_atom": 58, "band_gap_eV": 1.27, "band_gap_with_spin_orbit_eV": 1.27, "magnetic_order": "ferromagnetic", "kind_of_order_is_decided_in_this_method": false}, "notes_on_the_results": {"notes": ["Both edges belong to the majority spin.", "Other k-points, in another valley or along a flat band, lie so near an edge in energy that whether the gap is direct is too close to tell.", "The valence top of the majority spin lies 1.61 eV above the other spin's, and the conduction bottom of the majority spin lies 0.32 eV below the other spin's. The two bottoms lie 0.50 eV apart in r²SCAN+U and 0.34 eV apart in r²SCAN.", "By their charge within the atoms' spheres, at the nearest k-points that were calculated, the states at the top are 63% Mo d and 16% O p, and those at the bottom 50% Mo d, 18% Ta d and 12% O p. Those at the other spin's bottom are 47% Mo d and 26% Ta d. In these runs r²SCAN's own gap is 0.31 eV. The electrons' permittivity ε∞, in the RPA on r²SCAN's orbitals, is 6.8 on the finest mesh. The quasiparticles' weights Z are 0.73 at the top and 0.75 at the bottom.", "Convergence: meshes of 8 and 12 k-points, with the screening and the empty bands cut off at 100 eV, put the two edge states 1.00 eV apart. Extrapolating the mesh changes that by +0.03 eV, and extrapolating the basis by +0.09 eV. These steps are numerical, and only their sum is G₀W₀'s gap. The basis's effect was found on a coarse mesh, with cutoffs of up to 340 eV, and carried to these states by a fit on their orbitals. The gap's numerical error is about ±0.10 eV, mostly from the k-mesh. The error of the conduction bottoms' distance is about ±0.07 eV.", "With spin–orbit coupling and the spins along c, the gap is 1.11 eV and the two spins' conduction bottoms lie 0.32 eV apart. The shifts are those of like states in self-consistent r²SCAN+U, at the edges' k-points and others near them in energy. That run has a U of 4 eV, starts from the collinear filling of the d orbitals, and tries no other.", "The remaining notes are on the crystal's structure and ground state.", "The magnetic order is undecided, since the lowest states are too close to rank with confidence.", "The gap depends on the order: in r²SCAN+U and on the same k-points, another state, with opposed spins and no net moment, has a gap that is 0.33 eV wider."]}, "run_times": {"this_property": ["Our DFT code, r²SCAN+U single point with band energies (14 atoms, 288 k-points, bands at 3 k-points, spin-polarised): 14 s on 16 vCPUs (Intel Xeon)."]}}